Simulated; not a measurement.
{"what": "Decomposition of CF3CHO in the gas", "formula": "C2HOF3", "about": "The first step by which one uncharged molecule falls into two, in the gas, which competes with atomic layer deposition. Routes of several steps, chains of radicals, reactions between molecules and those on surfaces weren't searched, and any of them can be far faster. The molecule is a precursor, a co-reactant or a possible by-product of a cycle that deposits a conductor, and may never have been made. Formulas show which atoms are joined, and no multiple bonds.", "method": {"program": "The DFT code, in Gaussian basis sets, with all electrons and scalar relativity (X2C), but for the values that are marked as in plane waves.", "search": "The learned potential OrbMol-v2 searched each species' shapes, conformers and spins. It also ranked the breaking of every bond outside a ring, and the usual eliminations, in which an atom or group moves through a ring of up to six to another that then leaves. It sought the saddles of up to six with low products. DFT followed the loss of each ligand from a metal, and what the potential found likeliest of the rest. Retro-ene steps, those that break two bonds of a ring, and most within one alkyl group weren't searched.", "structures": "The lowest few forms of each low spin, and the saddles, were relaxed in PBE0-D3(BJ), which also gave the harmonic vibrations. That used x2c-TZVPPall on C and H, and the energies' basis on other atoms.", "energies": "Single points on those structures, each with a search for lower electronic states, in x2c-TZVPPall (quadruple zeta from K on) with added diffuse functions, and with no counterpoise correction. Open shells are unrestricted, and so is a singlet where that lowers it. Each species has the spin that is lowest in ωB97M-V, which is the main method, and a saddle has the molecule's. ωB97M(2) is a double hybrid, which can fail badly for a partly filled d shell.", "CCSD(T)": "On restricted Hartree–Fock orbitals, in x2c-TZVPPall, plus MP2's change on going to x2c-QZVPPall with added diffuse functions. Hf to Hg instead have cc-pwCVTZ-PP and cc-pwCVQZ-PP, with core potentials. The valence is correlated, with any shells just under it. It isn't extrapolated to a complete basis.", "plane_waves": "Four functionals that are used on metals' surfaces are shown for comparison, and enter no rate. They are PAW single points on the same structures and spins, with 10 Å or more between periodic images, and cutoffs centred on 510 or 570 eV. RPBE has no dispersion, and optB88-vdW is close kin to rev-vdW-DF2, so their agreement shows little.", "thermal_terms": "An ideal gas of rigid rotors with unscaled harmonic vibrations, in one conformer. The entropy of modes under about 100 cm⁻¹ is damped by Grimme's formula. All the methods share these terms, and the spin–orbit shift.", "charges_and_bond_orders": "Intrinsic charges come from the DFT code's own form of intrinsic atomic orbitals, and bond orders are Wiberg–Mayer indices in similar orbitals.", "rates": "A channel with a saddle has transition-state theory's rate, with no tunnelling. One without is a rough ceiling, as no path was calculated: the equilibrium constant, times the rate at which its products would rejoin at every collision of hard spheres 5 Å across. That ceiling and kT/h cap every channel. A barrier to rejoining, a change of spin or the need to line up can make the real rate lower by powers of ten. Each is then slowed to 100 Pa of N2 by Lindemann and Hinshelwood's formula, with strong collisions and harmonic states. They're forward rates alone, and an error of 10 kJ/mol changes one 8-fold at 300 °C. The shared entropies' error can be tenfold too, and isn't in the spread."}, "check_against_measurements": "On 36 measured main-group bond enthalpies (nearly all to H, halogens or alkyls, and none of them to Ga or In), ωB97M-V is off by a mean of 10 kJ/mol (3.1%), and passes the marks that were set beforehand. Those had too few cases like this molecule's fastest channel to check it. Against 5 measured rates of silanes' and aluminium alkyls' eliminations at high pressure, the rates were off by a mean factor of 18.1 in ωB97M-V, 19.8 in PBE0-D3(BJ) and 86.0 in r²SCAN-D4. As free-energy barriers, in ωB97M-V, 8 differences between them of over 0.2 eV (0.68 on average) were 29% off, and 100% had the right sign. So ωB97M-V missed our pass mark (tenfold, with differences under 50% off and 85% right in sign). No transition metal's rate was checked, nor the slowing at low pressure.", "searched": {"starts_of_the_molecule": 24, "channels_ranked_by_the_learned_potential": 5, "saddles_sought": 1, "saddles_that_it_found": 0}, "doubts": ["A molecule with a ring or a multiple bond often falls apart fastest by a shift of hydrogen, a retro-ene step or its ring's opening, which the total lacks.", "Some of these results are doubtful; see the notes after them."], "channels": [{"reaction": "CF3CHO → CF3 + HCO", "how": "a covalent bond breaks", "products_less_the_molecule": {"enthalpy_at_298_K_kJ_per_mol": {"ωB97M-V": 348.5, "PBE0-D3(BJ)": 331.8, "r²SCAN-D4": 317.7, "ωB97M(2)": 347.0, "CCSD(T)": 345.3}, "agreement": "They agree on its sign, and span 31 kJ/mol, or 9% of ωB97M-V's.", "the_same_in_plane_waves": {"rev-vdW-DF2": 326.9, "r²SCAN+rVV10": 319.1, "optB88-vdW": 322.0, "RPBE": 294.8}, "PBE0-D3(BJ)_entropy_at_298_K_and_1_bar_J_per_mol_K": 174}, "ceiling_on_the_forward_rate_at_300_°C": {"log10_per_s_in_100_Pa_of_N2": {"ωB97M-V": -13.9, "PBE0-D3(BJ)": -12.6, "r²SCAN-D4": -11.5, "ωB97M(2)": -13.8, "CCSD(T)": -13.6}, "in_ωB97M-V": {"at_high_pressure": {"log10_per_s": -12.7, "Arrhenius_energy_kJ_per_mol": 347, "log10_of_the_prefactor_per_s": 18.9}, "log10_of_the_share_of_10_Pa_of_this_reactant_that_this_step_alone_would_split_at_equilibrium": -9.3}}}, {"reaction": "CF3CHO → CF3CO + H", "how": "a covalent bond breaks", "products_less_the_molecule": {"enthalpy_at_298_K_kJ_per_mol": {"ωB97M-V": 384.6, "PBE0-D3(BJ)": 373.4, "r²SCAN-D4": 369.2, "ωB97M(2)": 384.6, "CCSD(T)": 386.0}, "agreement": "They agree on its sign, and span 17 kJ/mol, or 4% of ωB97M-V's.", "the_same_in_plane_waves": {"rev-vdW-DF2": 378.5, "r²SCAN+rVV10": 368.8, "optB88-vdW": 375.5, "RPBE": 356.0}, "PBE0-D3(BJ)_entropy_at_298_K_and_1_bar_J_per_mol_K": 119}, "ceiling_on_the_forward_rate_at_300_°C": {"log10_per_s_in_100_Pa_of_N2": {"ωB97M-V": -18.2, "PBE0-D3(BJ)": -17.1, "r²SCAN-D4": -16.7, "ωB97M(2)": -18.2, "CCSD(T)": -18.3}, "in_ωB97M-V": {"at_high_pressure": {"log10_per_s": -18.1, "Arrhenius_energy_kJ_per_mol": 386, "log10_of_the_prefactor_per_s": 17.1}, "log10_of_the_share_of_10_Pa_of_this_reactant_that_this_step_alone_would_split_at_equilibrium": -12.3}}}, {"reaction": "CF3CHO → CF2CO + HF", "how": "an elimination", "products_less_the_molecule": {"enthalpy_at_298_K_kJ_per_mol": {"ωB97M-V": 194.9, "PBE0-D3(BJ)": 191.7, "r²SCAN-D4": 194.7, "ωB97M(2)": 197.2, "CCSD(T)": 194.3}, "agreement": "They agree on its sign, and span 6 kJ/mol, or 3% of ωB97M-V's.", "the_same_in_plane_waves": {"rev-vdW-DF2": 172.9, "r²SCAN+rVV10": 198.6, "optB88-vdW": 172.4, "RPBE": 150.6}, "PBE0-D3(BJ)_entropy_at_298_K_and_1_bar_J_per_mol_K": 148}, "saddle": "In 48 tries the learned potential found no saddle that joins these, which doesn't show that there is none. It has no rate."}], "these_channels_together": {"conditions": "10 Pa of the vapour in 100 Pa of N2. In ωB97M-V at 300 °C the fastest is CF3CHO → CF3 + HCO, which has only a ceiling. It's for single molecules, with no oligomer counted.", "fastest_of_them_at_300_°C": "the same in every method", "log10_of_the_ceiling_on_the_forward_rate_per_s": {"100 °C": {"ωB97M-V": -30.2, "PBE0-D3(BJ)": -28.0, "r²SCAN-D4": -26.2, "ωB97M(2)": -29.9, "CCSD(T)": -29.7}, "200 °C": {"ωB97M-V": -20.2, "PBE0-D3(BJ)": -18.6, "r²SCAN-D4": -17.2, "ωB97M(2)": -20.1, "CCSD(T)": -19.9}, "300 °C": {"ωB97M-V": -13.9, "PBE0-D3(BJ)": -12.6, "r²SCAN-D4": -11.5, "ωB97M(2)": -13.8, "CCSD(T)": -13.6}, "400 °C": {"ωB97M-V": -9.6, "PBE0-D3(BJ)": -8.5, "r²SCAN-D4": -7.6, "ωB97M(2)": -9.5, "CCSD(T)": -9.4}}, "spread_across_methods_in_powers_of_ten": {"100 °C": 4.0, "200 °C": 3.0, "300 °C": 2.4, "400 °C": 1.9}, "°C_at_which_the_ceiling_on_the_forward_rate_reaches_0.01_per_s": {"ωB97M-V": 720, "PBE0-D3(BJ)": 675, "r²SCAN-D4": 640, "ωB97M(2)": 715, "CCSD(T)": 710}, "°C_at_which_CF3CHO → CF3 + HCO_alone_would_split_1%_of_10_Pa_of_its_reactant_at_equilibrium": {"ωB97M-V": 785, "PBE0-D3(BJ)": 735, "r²SCAN-D4": 695, "ωB97M(2)": 780, "CCSD(T)": 775}}, "species": [{"species": "CF3CHO", "spin_in_ωB97M-V": "singlet", "in_PBE0-D3(BJ)": {"bond_lengths_Å": {"C–O": [1.19], "C–H": [1.11], "C–C": [1.54], "C–F": [1.32, 1.34]}, "dipole_moment_D": 1.7, "highest_filled_level_eV": -8.77, "orbital_gap_eV": 6.59, "zero_point_energy_kJ_per_mol": 87.8, "entropy_at_298_K_J_per_mol_K": 314, "atoms_Å": "O 0.000 0.000 0.000; C -1.006 -0.616 -0.152; H -1.783 -0.733 0.626; C -1.351 -1.334 -1.468; F -1.520 -2.638 -1.224; F -2.506 -0.851 -1.941; F -0.417 -1.187 -2.387"}}, {"species": "HCO", "spin_in_ωB97M-V": "doublet", "in_PBE0-D3(BJ)": {"bond_lengths_Å": {"C–H": [1.12], "C–O": [1.17]}, "atoms_Å": "C 0.000 0.000 0.000; H 0.622 0.402 -0.844; O -0.229 -1.132 0.178"}}, {"species": "CF3", "spin_in_ωB97M-V": "doublet", "in_PBE0-D3(BJ)": {"bond_lengths_Å": {"C–F": [1.31]}, "atoms_Å": "F 0.000 0.000 0.000; C -1.073 -0.667 -0.357; F -0.762 -1.827 -0.888; F -1.831 0.041 -1.162"}}, {"species": "H", "spin_in_ωB97M-V": "doublet"}, {"species": "CF3CO", "spin_in_ωB97M-V": "doublet", "in_PBE0-D3(BJ)": {"bond_lengths_Å": {"C–O": [1.17], "C–C": [1.56], "C–F": [1.33]}, "atoms_Å": "O 0.000 0.000 0.000; C 0.631 -0.658 -0.725; C 0.338 -2.141 -1.100; F -0.743 -2.616 -0.495; F 1.382 -2.880 -0.752; F 0.162 -2.217 -2.412"}}, {"species": "HF", "spin_in_ωB97M-V": "singlet", "in_PBE0-D3(BJ)": {"bond_lengths_Å": {"F–H": [0.92]}, "atoms_Å": "F 0.000 0.000 0.000; H -0.915 -0.015 -0.076"}}, {"species": "CF2CO", "spin_in_ωB97M-V": "singlet", "in_PBE0-D3(BJ)": {"bond_lengths_Å": {"C–O": [1.16], "C–C": [1.31], "C–F": [1.32]}, "atoms_Å": "O 0.000 0.000 0.000; C -0.888 -0.680 0.320; C -1.890 -1.446 0.680; F -2.751 -1.955 -0.183; F -2.125 -1.775 1.938"}}], "relaxed_again_in_plane_waves": {"method": "From the same search, relaxed in rev-vdW-DF2 with the spin held, and with vibrations by finite differences. Its entropy is harmonic, at 1 bar, with softer modes raised to 50 cm⁻¹.", "species": [{"species": "CF3CHO", "in_rev-vdW-DF2": {"spin": "singlet", "entropy_at_298_K_J_per_mol_K": 320, "wavenumbers_cm⁻¹_(imaginary_as_negative)": "69 241 292 407 500 505 678 806 930 1092 1122 1238 1352 1787 2840"}}]}, "notes_on_the_results": {"doubts": ["The total lacks CF3CHO → CF2CO + HF, which has no rate but may be faster."]}, "run_times": ["search over shapes, conformers and spins, with the learned potential OrbMol-v2, 6 runs (2 to 7 atoms): 10 to 19 s each on 4 vCPUs (AMD EPYC, Intel Xeon).", "rev-vdW-DF2 relaxations and vibrations in plane waves, in the DFT code (7 atoms): 333 s on 8 vCPUs (AMD EPYC).", "single points in four functionals in plane waves, in the DFT code, 8 runs (1 to 7 atoms): 40 to 119 s each on 8 vCPUs (AMD EPYC).", "PBE0-D3(BJ) relaxations and vibrations, in the DFT code, 7 runs (1 to 7 atoms): 3 to 134 s each on 4 vCPUs (AMD EPYC).", "single points in four functionals, with PBE0's charges and bond orders, in the DFT code, 7 runs (1 to 7 atoms): 4 to 41 s each on 4 vCPUs (AMD EPYC).", "survey of the ways to fall apart, with the learned potential OrbMol-v2 (7 atoms): 17 s on 4 vCPUs (AMD EPYC).", "CCSD(T) in a triple-zeta basis, and MP2 in a quadruple-zeta one, in the DFT code, 3 runs (5 to 7 atoms): 9 to 118 s each on 8 vCPUs (AMD EPYC).", "CCSD(T) in a triple-zeta basis, and MP2 in a quadruple-zeta one, in the DFT code, 4 runs (1 to 4 atoms): 2 to 22 s each on 4 vCPUs (AMD EPYC).", "search for a saddle point, with the learned potential OrbMol-v2 (7 atoms): 124 s on 4 vCPUs (AMD EPYC)."]}